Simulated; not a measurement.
{"formula": "Y3MgRuIr2Zn2", "space_group": "Amm2", "property": "surface energy and work function", "of": {"face": "(0 1 1)", "terminations": ["Mg, with YRuZn at 1.54 Å beneath it as cut", "Ir, with Y at 0.50 Å beneath it as cut"]}, "method": {"name": "r²SCAN on a slab", "program": "dft", "known_error": "In our r²SCAN tests on four faces of Fe and Ni, work functions were 0.25 to 1.0 eV too low, and Fe's mean surface energy matched measurement; other magnets' are untested."}, "notes": ["The slab was started in the crystal's magnetic order, and no other was tried at the face.", "The surface stress is rough: in our test on one face of a metal, it went from 0.8 to 1.9 N/m with the mesh and the thickness.", "The cut breaks 14.3 Y–Mg (3.23 to 3.26 Å), 7.1 Mg–Ir (2.77 Å), 7.1 Y–Ir (2.92 Å), 7.1 Y–Zn (3.20 Å), 3.6 Ir–Zn (2.72 Å) and 3.6 Y–Ru (3.03 Å) bonds per nm², for the two new faces together.", "The slab's two sides differ, so its energy and stress are their means, and any pair of numbers is in the order of the terminations.", "The slab is bare and stoichiometric. A learned potential (PET-OMat) chose its cut and starting positions, from which r²SCAN relaxed it, with its middle held. A reconstruction may have been missed, and no other thickness was tried.", "The values leave out spin–orbit coupling."], "caution": "The crystal's structure or ground state is in some doubt; see the notes after the results.", "values": {"mean_surface_energy_J_per_m2": 1.39, "work_function_eV": [3.23, 3.6], "mean_tensile_surface_stress_averaged_over_directions_N_per_m": 1.3, "outer_atoms_move_out_from_slab_middle_A": [{"Mg": 0.18}, {"Ir": -0.27}]}, "structure": {"cell": {"a": 3.899, "b": 12.443, "c": 7.163}, "sites": [["Y", "2a", 0, 0, 0], ["Y", "4d", 0, 0.2087, 0.3997], ["Mg", "2b", 0.5, 0, 0.3594], ["Ru", "2a", 0, 0, 0.617], ["Ir", "4e", 0.5, 0.1673, 0.1042], ["Zn", "4e", 0.5, 0.1247, 0.7229]], "relaxed_in": "r²SCAN", "starting_structure": "a calculated one from the Open Quantum Materials Database", "slab": {"atoms": 18, "thickness_A": 12.4, "surface_cell": {"a": 3.9, "b": 7.18, "gamma": 90.0}}}, "ground_state": {"method": "r²SCAN", "program": "dft", "energy_above_hull_meV_per_atom": 37, "magnetic_order": "antiferromagnetic", "kind_of_order_is_decided_in_this_method": false}, "notes_on_the_results": {"notes": ["Another cut of this face gives 1.4 J/m², as the mean of its two sides.", "The remaining notes are on the crystal's structure and ground state.", "The magnetic order is undecided, since the lowest states are too close to rank with confidence. DFT often gives a metal weak moments that the real one lacks, so this one's may not be real."]}, "run_times": {"this_property": ["The learned potential PET-OMat, first guess at the structure, which DFT may not use (18 atoms): 8 s on 4 vCPUs (AMD EPYC).", "The learned potential PET-OMat, screening and relaxations of candidate slabs, 3 runs (at most 96 atoms): from 37 s (1 face) to 3.5 min (12 faces) on 16 vCPUs (AMD EPYC), summing to 5.7 min.", "r²SCAN relaxation in a fixed cell, 5 runs (spin-polarised, cell with vacuum): from 2.0 min (18 atoms, 60 k-points, 5 steps) to 21 min (72 atoms, 20 k-points, 5 steps) on 16 vCPUs (Intel Xeon), summing to 34 min.", "r²SCAN single point, 10 runs (spin-polarised): from 1.8 min (18 atoms, 112 k-points, cell with vacuum) to 29 min (72 atoms, 42 k-points, cell with vacuum) on 16 vCPUs, summing to 57 min.", "Together these used 26 vCPU-hours.", "These runs were for 5 cuts of its faces together."]}}